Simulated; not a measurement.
{"formula": "Dy2ZnS4", "space_group": "Pnma", "property": "orbital make-up of the electronic states", "method": {"name": "r²SCAN, with Löwdin's projections of the states", "program": "our DFT code", "known_error": "In our tests on 61 crystals, our DFT code and VASP agreed within 0.05 eV on a centre and 1 point on a share nine times in ten, but another choice of orbitals often changes a share by 10 to 60% of itself, and typically moves a centre by 0.1 eV, or by 0.3 for an early metal's d and 0.7 for a metal's p."}, "notes": ["Our DFT code projects the states on free atoms' orbitals, made orthogonal by Löwdin's method, and our own script averages over energy, so counts and shares are approximate.", "A shell's centre is the mean energy of the middle 80% of its filled states, over all its element's atoms, and its marks are the means around their 10% and 90% points. Its count includes its share of the bonds, so a formally empty shell has one too.", "In our tests against measurement (in arXiv:1505.05245 and arXiv:2007.11150), r²SCAN put the d states of Zn and Cd 1.6 to 3.2 eV too high.", "Energies are from the valence-band top, and states are counted down to −17 eV. A shell may have gaps between its marks, so its centre is a mean and needn't be a level. Weight in a distant band can pull a mark far out, and the centre too.", "The shares of the highest filled and the lowest empty state are means over any states that are degenerate with them. Those within 0.3 eV can differ, since a flatter band nearby can outweigh that state.", "The rest of the states lies in shells that aren't named, such as most elements' outer s, or in no orbital, as between the atoms. Most metals' empty p shells aren't projected on, so their neighbours' counts and shares take in part of that weight.", "The d shell of Dy is wide enough to take in part of the neighbours' states, so its weight in the filled states can be too high.", "The remaining notes are on the crystal's structure and ground state.", "Dy is calculated as trivalent, with its 4f electrons held in the core, so their moment and levels are left out. Its PAW file is pslibrary's, regenerated with an added f projector that was set by agreement with VASP.", "The gap in r²SCAN is usually too narrow, but the 4f levels that are left out, above all Pr's and Tb's, can really lie inside a wide gap, and make the real one narrower still."], "caution": "The crystal's structure or ground state is in some doubt; see the notes after the results.", "structure": {"cell": {"a": 13.49, "b": 7.879, "c": 6.301}, "sites": [["Dy", "4a", 0, 0, 0], ["Dy", "4c", 0.2336, 0.25, 0.4939], ["Zn", "4c", 0.4081, 0.25, 0.911], ["S", "4c", 0.069, 0.25, 0.7419], ["S", "4c", 0.4098, 0.25, 0.2731], ["S", "8d", 0.1681, 0.5154, 0.2454]], "relaxed_in": "r²SCAN", "starting_structure": "a calculated one from the Materials Project"}, "values": {"filled_shells": {"Dy 5d": {"electrons_per_atom": 1.7, "centre_eV": null, "lower_mark_eV": null, "upper_mark_eV": -1.1}, "Zn 3d": {"electrons_per_atom": 10.0, "centre_eV": -5.92, "lower_mark_eV": -6.0, "upper_mark_eV": -5.4}, "S 3p": {"electrons_per_atom": 4.9, "centre_eV": -1.82, "lower_mark_eV": -3.6, "upper_mark_eV": -0.6}}, "shares_within_0.3_eV_of_the_valence_band_top_percent": {"S 3p": 92, "Dy 5d": 3, "Zn 3d": 2, "the rest": 2}, "shares_within_0.3_eV_of_the_conduction_band_bottom_percent": {"Dy 5d": 75, "S 3p": 7, "the rest": 18}, "shares_of_the_highest_filled_state_percent": {"S 3p": 96, "Zn 3d": 2, "Dy 5d": 1, "the rest": 1}, "shares_of_the_lowest_empty_state_percent": {"Dy 5d": 78, "S 3p": 6, "the rest": 16}}, "ground_state": {"method": "r²SCAN", "program": "our DFT code", "energy_above_hull_meV_per_atom": 19, "magnetic_order_without_4f_moments": "none"}, "notes_on_the_results": {"notes": ["Part of Dy 5d lies far down, among the s bands, which pull its lower mark down to −11.7 eV, and can pull its centre too, which comes out at −3.40 eV, so neither is given as a value.", "The remaining notes are on the crystal's structure and ground state.", "Learned potentials relaxed some other structures of this formula and put them higher, and DFT didn't calculate them, so one may still be lower."]}, "run_times": {"this_property": ["Our DFT code, r²SCAN single point with density of states (28 atoms, 48 k-points, 315-point k-mesh for the density of states): 66 s on 16 vCPUs (AMD EPYC)."]}}